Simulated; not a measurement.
{"formula": "Y5Ge4", "space_group": "Cmce", "property": "lattice thermal conductivity", "of": {"temperature_K": 600}, "method": {"name": "the phonons' Boltzmann equation with three-phonon, four-phonon and isotope scattering but none by electrons, and wave-like tunnelling between branches, on forces from r²SCAN", "program": "The DFT code, phono3py 4.13 and FourPhonon 1.3, with our own scripts for the force constants", "known_error": "In our test on six metals, against the lattice's part in published calculations that have the electrons' scattering, three came within 15% and three were about 2 to 4 times too high, and four carbides and nitrides that we checked for their high values were 4 to 9 times too high."}, "notes": ["The conductivity is a mean over directions, for the perfect lattice as it is at 0 K, whether or not that survives to this temperature.", "The force constants were fitted to the forces in 78 randomly displaced supercells, without the long-range forces of Born charges, which need a gap.", "In r²SCAN the crystal has no gap, or one of under 0.1 eV. Heat that electrons carry, which is most of a good metal's, is left out, and so is their scattering of phonons. In our test, InAs, InSb and black phosphorus, whose calculated gaps are under 0.1 eV, came within 13% of their measured conductivities. Cu, TiC and θ-TaN came within 15% of the lattice's part in published calculations that have that scattering, but W was 4 times as high. Al was about 2 to 3.5 times as high as published even without it. TiN, HfN, TaC and NbC, which were checked for their high values, were 4 to 9 times as high as published lattice parts.", "The strongest bonds set the cubic forces' share, which says little of a loosely held atom.", "The carriers' medians are weighted by the heat that each mode carries, and that of the free path needn't be the product of the other two. These medians follow whichever modes still carry the heat, so more scattering can raise them.", "Branches are counted from the lowest at each wavevector.", "The phonons' mesh has 490 wavevectors, and a listed mode's share of the heat is that of all its equivalent wavevectors together. The modes nearest Γ also stand for the longer waves that the mesh misses, so their shares, and those of the lowest frequencies, depend on the mesh.", "Tunnelling between branches is in the conductivity, and is left out of the shares of the heat and of the medians.", "The grains' walls are taken to scatter every phonon. The values by axis within one grain have the bulk crystal's tunnelling.", "An element's sites are numbered in the order in which the structure lists them.", "The heat capacity and the diffusivity too are the vibrations' alone.", "The supercells' electrons are smeared by 0.2 eV, which weakens any anomaly that comes from the Fermi surface.", "Wavevectors q are in the reciprocal axes of the conventional cell."], "caution": "Some of these results are doubtful; see the notes after them.", "values": {"conductivity_W_per_m_K": 1.3, "conductivity_by_axis_W_per_m_K": {"a": 1.2, "b": 1.2, "c": 1.4}, "isotopically_pure_conductivity_W_per_m_K": 1.3, "conductivity_in_100_nm_grains_W_per_m_K": 1.1, "conductivity_by_axis_within_one_100_nm_grain_W_per_m_K": {"a": 1.1, "b": 1.1, "c": 1.2}, "frequency_below_which_heat_is_carried_in_100_nm_grains_cm-1": {"50%": 55, "90%": 136}, "percent_of_heat_by_the_lowest_three_branches_in_100_nm_grains": 63, "lattice_thermal_diffusivity_mm2_per_s": 0.75, "isochoric_heat_capacity_MJ_per_m3_K": 1.68, "heat_carriers": {"median_free_path_nm": 6.6, "median_speed_km_per_s": 2.6, "median_lifetime_ps": 2.7, "percent_of_heat_capacity_that_carries_half_the_heat": 1.3}, "frequency_below_which_heat_is_carried_cm-1": {"50%": 50, "90%": 132}, "percent_of_heat_by_frequency_cm-1": {"0 to 40": 39, "40 to 60": 20, "60 to 80": 12, "80 to 100": 8, "100 to 120": 7, "120 to 140": 7, "140 to 160": 5, "over 160": 3}, "percent_of_heat_by_branch": {"1": 18, "2": 25, "3": 24, "4": 3, "5": 1, "6": 1, "7 to 54": 27}, "modes_that_carry_the_most_heat": [{"branch": 3, "at": "q = (1/5, 0, 0)", "equivalent_wavevectors": 2, "frequency_cm-1": 24, "speed_km_per_s": 5.2, "lifetime_ps": 24, "percent_of_heat": 3.5}, {"branch": 3, "at": "q = (1/5, 0, 1/7)", "equivalent_wavevectors": 4, "frequency_cm-1": 39, "speed_km_per_s": 4.9, "lifetime_ps": 7.5, "percent_of_heat": 2.4}, {"branch": 3, "at": "q = (0, 1/7, 0)", "equivalent_wavevectors": 2, "frequency_cm-1": 31, "speed_km_per_s": 5.0, "lifetime_ps": 10, "percent_of_heat": 2.2}, {"branch": 2, "at": "q = (1/5, 1/7, 1/7)", "equivalent_wavevectors": 8, "frequency_cm-1": 30, "speed_km_per_s": 3.3, "lifetime_ps": 8.2, "percent_of_heat": 2.2}, {"branch": 2, "at": "q = (1/5, 1/7, 0)", "equivalent_wavevectors": 4, "frequency_cm-1": 22, "speed_km_per_s": 3.8, "lifetime_ps": 10, "percent_of_heat": 2.0}, {"branch": 3, "at": "q = (0, 0, 1/7)", "equivalent_wavevectors": 2, "frequency_cm-1": 31, "speed_km_per_s": 5.0, "lifetime_ps": 8.8, "percent_of_heat": 1.9}, {"branch": 2, "at": "q = (0, 1/7, 1/7)", "equivalent_wavevectors": 4, "frequency_cm-1": 28, "speed_km_per_s": 3.0, "lifetime_ps": 14, "percent_of_heat": 1.8}, {"branch": 2, "at": "q = (1/5, 0, 1/7)", "equivalent_wavevectors": 4, "frequency_cm-1": 24, "speed_km_per_s": 3.0, "lifetime_ps": 14, "percent_of_heat": 1.7}], "heat_capacity_weighted_anharmonic_linewidth_percent_of_frequency": 2.9, "cubic_forces_at_classical_thermal_displacements_percent_of_harmonic": 23, "four_phonon_percent_of_heat_carrying_phonons_scattering": 15, "tunnelling_percent_of_conductivity": 25}, "structure": {"cell": {"a": 14.752, "b": 7.704, "c": 7.717}, "sites": [["Y", "4a", 0, 0, 0], ["Y", "16g", 0.139, 0.1712, 0.3335], ["Ge", "8d", 0.203, 0, 0], ["Ge", "8f", 0, 0.1269, 0.6278]], "relaxed_in": "r²SCAN", "starting_structure": "a measured one from the Crystallography Open Database"}, "ground_state": {"method": "r²SCAN", "program": "dft", "energy_above_hull_meV_per_atom": 10, "magnetic_order": "none"}, "notes_on_the_results": {"notes": ["The conductivity would be 15% higher without four-phonon scattering, and unchanged in the relaxation-time approximation.", "Our own correction for the longest sound waves, which phono3py's mesh samples poorly, gives 8% of the conductivity.", "Tunnelling isn't calculated again for the mean values without four-phonon scattering, with one isotope of each element and in grains, but is held at 0.32 W/(m K).", "By the fitted force constants, the lowest optical mode at Γ is 69 cm⁻¹, with 67% of its kinetic energy on Y (67% on Y2) and 33% on Ge (33% on Ge1); and the lowest mode of the waves that double the cell, at the zone-boundary point q = (1, 0, 0), is 13 cm⁻¹, moving the atoms mostly along b, with 65% of its kinetic energy on Y (56% on Y2) and 35% on Ge (18% on Ge1 and 18% on Ge2). Under 40 cm⁻¹ the fit can be off by tens of cm⁻¹, and can hide a weak instability.", "In its harmonic spectrum, by frozen waves, a mode at Γ or on the zone's boundary is too soft, beside the calculation's noise, to be sure of its frequency or that it's real.", "The remaining notes are on the crystal's structure and ground state.", "The crystal's relaxation moved far from the starting structure.", "The crystal's relaxation began in space group Pnma with 36 atoms in the primitive cell, and ended within 0.03 Å of the higher symmetry of space group Cmce."]}, "run_times": {"this_property": ["Drawing of randomly displaced supercells: 2 s on 4 vCPUs (AMD EPYC).", "r²SCAN single point, 82 runs: from 29 s (54 atoms, 18 k-points) to 3.7 min (90 atoms, 30 k-points) on 16 vCPUs, summing to 1.8 h.", "phono3py and FourPhonon, phonon Boltzmann transport with three-phonon scattering and randomly sampled four-phonon processes, after a fit of force constants to given forces (18 atoms, 490 three-phonon q-points): 7.7 min on 16 vCPUs (AMD EPYC).", "Together these used 31 vCPU-hours."]}}